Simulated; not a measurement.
{"formula": "Sr3Cu2Ge4", "space_group": "C2/m", "property": "plasma frequency and Fermi velocity", "method": {"name": "r²SCAN", "program": "The DFT code and BoltzTraP2 26.3.1", "known_error": "In our tests on 28 metals, its plasma frequencies missed the measured ones by 13% in the median and were mostly too high, most of all in the magnets Fe and FeSn, at 1.7 and 2.6 times the measured."}, "notes": ["BoltzTraP2 interpolated the bands from 760 irreducible k-points. The sums over the Fermi surface are at 300 K, without spin–orbit coupling. The plasma frequency is Drude's, unscreened. All electrons are taken to have one mean free path λ, which isn't calculated. Correlations that make electrons heavier are left out."], "values": {"plasma_frequency_eV": 3.27, "rms_fermi_velocity_1e5_m_per_s": 4.85, "resistivity_times_mean_free_path_1e-16_ohm_m2": 25.2, "lowest_plasma_frequency_eV": 1.78, "highest_plasma_frequency_eV": 3.8, "resistivity_times_mean_free_path_along_best_axis_1e-16_ohm_m2": 18.0, "resistivity_times_mean_free_path_along_worst_axis_1e-16_ohm_m2": 61.9}, "structure": {"cell": {"a": 11.858, "b": 4.175, "c": 8.683, "beta": 95.96}, "sites": [["Sr", "2a", 0, 0, 0], ["Sr", "4i", 0.3358, 0, 0.3361], ["Cu", "4i", 0.3912, 0, 0.7183], ["Ge", "4i", 0.0567, 0, 0.3861], ["Ge", "4i", 0.2822, 0, 0.9335]], "relaxed_in": "r²SCAN", "starting_structure": "a calculated one from the Alexandria database"}, "ground_state": {"method": "r²SCAN", "program": "dft", "energy_above_hull_meV_per_atom": 1, "magnetic_order": "none"}, "notes_on_the_results": {"notes": ["The plasma frequency is 1.78 eV at 7° from [101] and 3.80 across that direction, with a root mean square of 3.27. On their own k-mesh, these sums have 0.41 states per eV and atom at the Fermi level.", "The resistivity times λ is 18.0 × 10⁻¹⁶ Ω m² along b, 21.2 at 4° from [10−1] and 61.9 at 14° from [101], with a harmonic mean of 25.2."]}, "run_times": {"this_property": ["r²SCAN single point with band energies, 5 runs (9 atoms, 240 k-points): from 12 s (bands at 112 k-points) to 26 s (bands at 760 k-points) on 16 vCPUs (AMD EPYC), summing to 1.7 min.", "BoltzTraP2, band interpolation and Boltzmann transport, 3 runs (9 atoms, 4 bands): from 3 s (112 irreducible k-points) to 5 s (760 irreducible k-points) on 4 vCPUs (AMD EPYC), summing to 12 s.", "Together these used 28 vCPU-minutes."]}}